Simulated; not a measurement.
{"material": "amorphous Al₆₂.₅Cu₂₅Fe₁₂.₅", "nominal_atomic_percent": {"Al": 62.5, "Cu": 25.0, "Fe": 12.5}, "how_its_cells_were_made": "The learned potential PET-OMat-S 1.0 cooled 6 melts of about 101 atoms (starting temperature 1500 to 1700 K) at 17 to 51 K/ps, with its pressure corrected to DFT's, to 45% of their starting temperature, and then to 300 K in a few ps. VASP, in r²SCAN at one k-point, with collinear spin from a ferromagnetic start, then relaxed each glass's atoms and volume at 0 K. So fast a quench leaves more disorder than a real glass has, and the composition may really crystallise or unmix.", "cell": "Number 4 of 6. One cell's values scatter about the glass's.", "atoms_in_the_cell": {"Al": 63, "Cu": 25, "Fe": 13}, "structure": {"method": "A learned potential's quench, relaxed in r²SCAN by VASP.", "cubic_cell_side_angstrom": 11.172, "positions_angstrom": {"Al": [[0.52, 4.13, 5.63], [11.02, 0.38, 3.88], [3.1, 3.76, 7.03], [6.54, 2.65, 4.19], [9.19, 3.16, 4.26], [3.42, 6.86, 11.01], [5.88, 3.73, 7.73], [6.92, 9.99, 8.71], [5.9, 10.01, 0.05], [2.45, 2.1, 2.12], [1.16, 3.55, 0.23], [10.1, 3.28, 1.75], [4.16, 6.64, 2.47], [10.6, 5.82, 0.86], [0.87, 6.71, 4.9], [6.07, 4.92, 1.27], [8.22, 4.94, 2.71], [3.29, 5.56, 4.97], [3.98, 11.01, 1.73], [8.92, 0.59, 8.57], [1.12, 8.22, 10.98], [4.33, 3.89, 3.06], [1.32, 5.76, 9.77], [9.91, 8.76, 4.94], [2.74, 2.78, 4.68], [1.81, 0.83, 10.82], [9.46, 5.72, 5.35], [0.59, 8.14, 7.13], [8.48, 0.17, 4.91], [2.8, 7.82, 8.57], [4.9, 6.14, 6.97], [9.41, 6.64, 9.8], [1.77, 4.92, 2.67], [10.79, 10.66, 6.59], [10.79, 10.62, 11.12], [2.59, 0.18, 4.46], [2.28, 10.39, 6.96], [6.38, 5.91, 9.83], [8.4, 5.08, 7.96], [7.86, 2.21, 6.61], [7.41, 7.41, 5.52], [3.02, 7.98, 5.97], [0.66, 7.8, 2.52], [4.69, 1.43, 6.15], [3.12, 8.84, 3.65], [9.77, 9.17, 9.0], [5.28, 10.42, 4.57], [5.49, 8.86, 6.77], [3.32, 9.73, 10.28], [10.21, 2.05, 10.48], [7.82, 9.02, 1.49], [9.28, 7.3, 2.79], [5.06, 2.3, 1.17], [3.79, 4.88, 9.29], [5.88, 5.56, 4.37], [2.98, 1.31, 8.49], [10.99, 5.57, 7.71], [8.27, 4.06, 11.08], [6.6, 0.37, 2.56], [1.37, 10.36, 2.12], [7.25, 1.47, 10.88], [9.09, 0.8, 1.73], [10.3, 2.96, 7.91]], "Cu": [[6.04, 1.39, 8.6], [6.61, 0.01, 6.6], [4.52, 10.64, 8.13], [8.4, 10.47, 10.74], [3.34, 2.74, 10.47], [1.45, 3.33, 8.85], [5.62, 7.5, 0.59], [7.57, 9.31, 3.9], [3.06, 8.68, 1.34], [7.98, 6.5, 0.72], [7.08, 7.36, 7.99], [6.79, 7.09, 2.83], [7.5, 8.23, 10.28], [0.48, 2.79, 3.61], [1.12, 9.82, 9.1], [9.37, 7.38, 7.22], [0.36, 0.86, 8.54], [7.4, 4.45, 5.8], [5.46, 9.16, 2.42], [8.42, 9.58, 6.78], [5.76, 3.48, 10.22], [4.51, 0.66, 10.48], [5.12, 8.19, 9.32], [1.44, 1.75, 6.49], [10.28, 1.74, 5.8]], "Fe": [[10.65, 5.3, 3.33], [9.95, 8.31, 0.41], [7.51, 2.66, 1.97], [3.63, 4.61, 0.83], [2.13, 6.0, 7.18], [4.47, 1.46, 3.53], [5.09, 7.85, 4.61], [0.28, 1.25, 1.43], [1.09, 9.4, 4.83], [4.87, 3.74, 5.45], [10.09, 9.73, 2.41], [10.43, 4.45, 9.91], [8.04, 2.9, 8.93]]}}, "density": {"method": "The volume that VASP's r²SCAN gave after the learned potential's quench.", "known_error": "Against 31 measured amorphous metals it was 3% high on average, and its root-mean-square error in a change was 9%.", "g_per_cm3": 4.78}}